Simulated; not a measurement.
{"material": "amorphous Sn₅₂In₃₈Si₁₀ oxide", "nominal_atomic_percent": {"In": 13.52, "O": 64.41, "Si": 3.56, "Sn": 18.51}, "how_its_cells_were_made": "The learned potential PET-MAD-S 1.6 cooled 6 melts of about 103 atoms (starting temperature 3300 to 3800 K) at 73 to 84 K/ps, with its pressure corrected to DFT's, to 45% of their starting temperature, and then to 300 K in a few ps. VASP, in r²SCAN+rVV10 without spin, then relaxed each glass's atoms and volume at 0 K. Springs kept the hot anions from pairing. So fast a quench leaves more disorder than a real glass has, and the composition may really crystallise or unmix.", "cell": "Number 6 of 6. One cell's values scatter about the glass's.", "atoms_in_the_cell": {"In": 14, "O": 67, "Si": 4, "Sn": 19}, "structure": {"method": "A learned potential's quench, last relaxed in r²SCAN+rVV10 by our DFT code.", "cubic_cell_side_angstrom": 10.979, "positions_angstrom": {"In": [[8.8, 0.02, 4.39], [8.51, 10.74, 1.24], [5.19, 9.62, 0.18], [2.67, 3.47, 2.78], [10.09, 2.95, 3.88], [3.68, 0.64, 5.78], [0.63, 0.54, 2.42], [9.71, 5.17, 1.04], [7.13, 6.99, 10.95], [7.02, 5.0, 2.95], [9.19, 9.15, 7.44], [1.53, 9.41, 0.19], [9.67, 6.2, 4.63], [7.04, 3.96, 8.93]], "O": [[10.96, 10.56, 4.41], [10.73, 2.03, 8.93], [5.56, 9.04, 4.32], [3.95, 2.57, 6.55], [4.51, 2.91, 9.43], [5.71, 7.37, 6.72], [3.66, 5.9, 0.11], [0.26, 8.89, 6.47], [6.19, 6.89, 2.05], [9.58, 1.14, 2.69], [3.07, 7.76, 7.27], [10.49, 9.88, 1.02], [8.91, 9.15, 3.08], [7.29, 9.86, 8.17], [10.01, 0.1, 7.53], [5.44, 7.97, 9.87], [1.05, 1.17, 0.39], [1.94, 3.98, 9.88], [1.08, 9.63, 9.1], [3.58, 7.31, 3.98], [2.41, 9.45, 5.08], [3.28, 10.28, 10.58], [10.67, 5.23, 10.1], [7.09, 9.04, 0.93], [4.65, 10.35, 6.99], [8.2, 0.26, 10.28], [6.22, 4.32, 7.11], [9.23, 1.83, 5.47], [1.11, 2.32, 3.47], [4.06, 8.45, 1.66], [9.29, 4.71, 3.07], [2.55, 1.43, 8.88], [2.18, 5.24, 5.32], [8.75, 6.45, 6.6], [7.13, 2.56, 2.25], [1.78, 9.77, 2.3], [7.63, 4.77, 0.93], [1.58, 0.32, 6.47], [8.04, 9.48, 5.7], [0.59, 4.15, 1.22], [3.65, 5.28, 7.75], [0.52, 5.94, 7.3], [8.0, 5.96, 9.36], [7.6, 6.81, 4.22], [10.17, 7.78, 8.65], [5.06, 5.33, 5.02], [7.29, 4.15, 4.81], [5.06, 0.58, 1.19], [2.14, 7.09, 9.59], [5.57, 0.23, 9.63], [4.42, 2.82, 3.74], [5.67, 5.35, 9.85], [8.98, 3.9, 7.98], [3.47, 2.73, 0.89], [0.9, 7.45, 0.85], [6.59, 2.85, 10.68], [6.11, 1.37, 5.05], [1.31, 3.39, 7.08], [9.01, 7.09, 1.21], [7.11, 10.81, 2.95], [10.62, 4.44, 5.37], [0.09, 7.32, 3.74], [5.09, 4.66, 2.04], [7.41, 1.62, 8.18], [3.89, 0.24, 3.72], [2.42, 5.45, 2.22], [9.26, 2.89, 0.39]], "Si": [[7.72, 3.1, 0.84], [7.09, 0.27, 9.11], [0.98, 4.71, 6.25], [0.99, 10.03, 5.53]], "Sn": [[0.9, 0.46, 8.36], [3.65, 6.47, 5.84], [6.88, 5.88, 5.98], [4.15, 6.68, 9.12], [9.25, 1.99, 7.45], [4.13, 6.48, 2.19], [5.52, 3.26, 5.46], [2.99, 3.36, 8.17], [7.01, 8.53, 3.02], [9.69, 5.8, 8.39], [3.44, 9.29, 3.4], [0.33, 2.87, 10.66], [3.88, 1.2, 10.51], [4.79, 4.07, 0.14], [6.12, 9.35, 6.34], [1.17, 7.87, 8.0], [5.6, 1.23, 3.03], [10.45, 8.19, 2.13], [1.61, 5.68, 0.13]]}}, "density": {"method": "The volume that VASP's r²SCAN+rVV10 gave after the learned potential's quench.", "known_error": "It was 4% from the measured density (root mean square) in 45 oxide glasses and dense films.", "g_per_cm3": 6.33}, "thermal_conductivity": {"method": "Calculated by the harmonic theory of Allen and Feldman, in r²SCAN+rVV10 without spin, by our plane-wave PAW DFT code. That relaxed the cell's atoms again at its volume, to 0.003 eV/Å, and found its force constants by perturbation theory, at 500 eV and Γ. They were interpolated to 4×4×4 wavevectors, with the long-ranged forces of the Born charges. A mode's diffusivity sums its couplings to the others by the heat flux, and we gave that sum's delta function a Gaussian's standard deviation of 1.1 meV, which is four spacings of the lower half of the modes. The modes have Bose–Einstein statistics, and the structure is frozen at every temperature. Anharmonicity, the long free paths of sound waves, any electrons' heat and a film's interfaces are left out.", "known_error": "It usually reads low, and it failed its check on films. For about 55 bulk oxide glasses at room temperature, it gave a median 0.8 of the measured value, and 0.65 to 1.1 for eight in ten. About a quarter of those were measured as diffusivities, which we multiplied by our own heat capacities. For 19 oxide and nitride films the median was 0.8 too, but that range was 0.5 to 1.6, and it predicted the changes between one laboratory's films no better than assuming none. In–Zn and In–Ga–Zn oxides read 0.45 to 0.75, and no oxide of Hf or Zr could be checked. Other temperatures are nearly unchecked, and the cold values can be much lower still, as Si₃N₄'s was at 100 K.", "at_300_k_w_per_m_k": 0.729, "along_x_y_and_z_at_300_k_w_per_m_k": [0.717, 0.744, 0.727], "by_temperature_w_per_m_k": {"100 K": 0.403, "150 K": 0.534, "200 K": 0.623, "250 K": 0.686, "300 K": 0.729, "400 K": 0.783, "500 K": 0.812, "600 K": 0.83}}, "dielectric_response": {"method": "Perturbation theory in r²SCAN+rVV10 by our DFT code, on a shifted 2×2×2 mesh, with the ions' part from the harmonic modes at Γ. One soft mode can dominate that part in a cell.", "known_error": "These weren't themselves checked against measurements. In 356 oxide cells both constants were a median 2% above those of a method in VASP, whose static constant erred by about 25% against measured oxides. That one was 1.6 to 1.8 times too high for five of nine films with much La or Zr, and only 0.4 to 0.6 of the four highest measured constants, those of Nb₂O₅, SrTa₂O₆, LaLuO₃ and a bismuth borate.", "electronic_dielectric_constant": 4.12, "static_dielectric_constant": 14.0, "mean_born_charges_e": {"In": 3.33, "O": -2.05, "Si": 3.36, "Sn": 4.05}}, "run_times": ["r²SCAN+rVV10 relaxation, perturbation theory with a field and Allen–Feldman sums in our DFT code (104 atoms): 625 s on 16 vCPUs (AMD EPYC)."]}